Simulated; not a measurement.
{"formula": "V5Mo", "space_group": "Cmmm", "property": "magnetic ground state among collinear orders", "method": {"name": "r²SCAN", "program": "dft", "known_error": "On metals of V to Ni other than oxides and halides in our tests, it told rightly whether a magnet has a net moment or is an antiferromagnet in 82 of 96, made strong magnets' net moments 14% too large on average, and gave moments to 13 of 22 that have no magnetic order. Its competing phases and elements may have used any of our builds. Put on one zero, their energies agreed within 0.13 meV per atom in nine of ten, but about one magnetic run in fifty ended in another state."}, "notes": ["The moments are spins alone, and a site's is that within a sphere whose radius is about 0.4 of its atom's shortest bond.", "A label such as V3 counts that element's sites, in the structure's order.", "Plain r²SCAN's moments in the antiferromagnetic metals that we tested were about right where the measured ones are large, but 1 to 2 μB too high where those are about 2 μB or less. Plain r²SCAN also gives moments, small or large, to many metals that have no magnetic order."], "caution": "Some of these results are doubtful; see the notes after them.", "structure": {"cell": {"a": 4.25, "b": 12.815, "c": 3.018}, "sites": [["V", "2a", 0, 0, 0], ["V", "4i", 0, 0.3331, 0], ["V", "4j", 0, 0.1714, 0.5], ["Mo", "2c", 0.5, 0, 0.5]], "relaxed_in": "r²SCAN", "starting_structure": "a calculated one from the Alexandria database"}, "values": {"magnetic_order": "antiferromagnetic", "kind_of_order_is_decided_in_this_method": false, "net_moment_μB_per_formula_unit": 0.0, "site_moments_μB": {"V3": [0.64, -0.64]}, "list_of_orders": [{"order": "the ground state's order (spins opposed in all of the V3–V3 pairs at 2.91 Å and all at 3.01 Å)", "energy_meV_per_magnetic_atom": -1.3}, {"order": "no moments", "energy_meV_per_magnetic_atom": 0}]}, "ground_state": {"method": "r²SCAN", "program": "dft", "energy_above_hull_meV_per_atom": 12}, "notes_on_the_results": {"notes": ["By their coarse meshes of k-points, the list's energies can be several meV off.", "Another structure of this formula, one built by analogy with a form of VW₄Mo, in space group P-3m1, lies 9 meV per atom below the crystal.", "The magnetic order is undecided, since the lowest states are too close to rank with confidence. The values are for one of them. Spins are opposed in all of the V3–V3 pairs at 2.93 Å and in all at 3.02 Å. Only some starts reach its moments, and DFT often gives such a metal moments that the real one lacks, so this one's may not be real.", "This is the lowest state found from 11 collinear starts. The list's distances and energies, per magnetic atom, are from rougher runs with fewer k-points, on the structure relaxed from parallel spins. With the two compared states relaxed and with the full k-points, this state lies 3.2 meV per magnetic atom below the state without moments. The atoms that count as magnetic here are 2/5 of the V."]}}